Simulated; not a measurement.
{"formula": "Ba2AuSi3", "space_group": "Fddd", "property": "orbital make-up of the electronic states", "method": {"name": "r²SCAN, with Löwdin's projections of the states", "program": "our DFT code", "known_error": "In our tests on 61 crystals, our DFT code and VASP agreed within 0.05 eV on a centre and 1 point on a share nine times in ten, but another choice of orbitals often changes a share by 10 to 60% of itself, and typically moves a centre by 0.1 eV, or by 0.3 for an early metal's d and 0.7 for a metal's p."}, "notes": ["Our DFT code projects the states on free atoms' orbitals, made orthogonal by Löwdin's method, and our own script averages over energy, so counts and shares are approximate.", "A shell's centre is the mean energy of the middle 80% of its filled states, over all its element's atoms, and its marks are the means around their 10% and 90% points. Its count includes its share of the bonds, so a formally empty shell has one too.", "Energies are from the Fermi level, and states are counted down to −12 eV, or −17 for Ba 5p and Si 3p. A shell may have gaps between its marks, so its centre is a mean and needn't be a level. Weight in a distant band can pull a mark far out, and the centre too.", "Densities of states are of both spins, and are converged to about 5%, except beside narrow peaks and in dips. Those at the Fermi level are averaged over about 0.1 eV, so beside a steep edge they take in its tail.", "The rest of the states lies in shells that aren't named, such as most elements' outer s, or in no orbital, as between the atoms. Most metals' empty p shells aren't projected on, so their neighbours' counts and shares take in part of that weight.", "The empty d shell of Ba is projected on for the shares, and not for the counts.", "The d shell of Ba is wide enough to take in part of the neighbours' states, so its weight at the Fermi level can be too high.", "These states are calculated without spin–orbit coupling, which would split Au 5d and Ba 5p."], "caution": "The crystal's structure or ground state is in some doubt; see the notes after the results.", "values": {"filled_shells": {"Ba 5p": {"electrons_per_atom": 6.0, "centre_eV": -13.61, "lower_mark_eV": -13.9, "upper_mark_eV": -12.8}, "Au 5d": {"electrons_per_atom": 9.7, "centre_eV": -5.02, "lower_mark_eV": -6.0, "upper_mark_eV": -3.9}, "Si 3p": {"electrons_per_atom": 3.4, "centre_eV": -2.76, "lower_mark_eV": -7.3, "upper_mark_eV": -0.6}}, "states_at_the_fermi_level_per_eV_per_atom": 0.15, "mean_states_per_eV_per_atom_in_ranges_from_the_fermi_level": {"−1.5 to 0 eV": 0.48, "−0.3 to 0 eV": 0.32, "0 to 0.3 eV": 0.15, "0 to 1.5 eV": 0.33}, "shares_at_the_fermi_level_percent": {"Si 3p": 48, "Ba 5d": 41, "Au 5d": 3, "the rest": 8}, "states_at_the_fermi_level_per_eV_per_atom_of_its_element": {"Ba 5d": 0.18, "Au 5d": 0.03, "Si 3p": 0.14}}, "structure": {"origin_choice": 2, "cell": {"a": 8.499, "b": 14.725, "c": 20.103}, "sites": [["Ba", "16g", 0.125, 0.125, 0.0005], ["Ba", "16g", 0.125, 0.125, 0.5012], ["Au", "16f", 0.125, 0.2919, 0.125], ["Si", "16f", 0.125, 0.4624, 0.125], ["Si", "32h", 0.1182, 0.2938, 0.8769]], "relaxed_in": "r²SCAN", "starting_structure": "a calculated one from the Alexandria database"}, "ground_state": {"method": "r²SCAN", "program": "our DFT code", "energy_above_hull_meV_per_atom": 0, "magnetic_order": "none"}, "notes_on_the_results": {"notes": ["Within 1.5 eV of the Fermi level the density of states, per eV and atom and averaged over about 0.1 eV, is highest (0.81) at the lower end of that range. Within 1.5 eV of the Fermi level it is lowest (0.11) at +0.10 eV.", "The remaining notes are on the crystal's structure and ground state.", "The ground state's bands, in r²SCAN, touch or overlap only slightly, and that functional can close a real gap."]}, "run_times": {"this_property": ["Our DFT code, r²SCAN single point with density of states, 2 runs (24 atoms, 5×5×5 k-mesh, 10×10×10 k-mesh for the density of states): 76 to 85 s each on 16 vCPUs (AMD EPYC).", "Of these, the runs added for the analysis of the shells (methods run: r²SCAN) used 23 vCPU-minutes.", "Of these, the runs added for the analysis of the Fermi level (methods run: r²SCAN) used 20 vCPU-minutes.", "A calculation may also rest on runs that weren't added for it."]}}